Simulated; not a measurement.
{"formula": "CrNbMoO6", "space_group": "C2/c", "property": "surface energy and band edges", "of": {"face": "(0 1 1)", "termination": "2 O, with 2 O at 0.45 Å and CrNb at 0.73 Å beneath it as cut"}, "method": {"name": "r²SCAN+U (U = 1 eV on Cr and 2.7 eV on Mo) on a slab", "program": "dft"}, "notes": ["The cut breaks 6.3 Mo–O (2.02 to 2.03 Å), 3.2 Cr–O (2.00 Å) and 3.2 Nb–O (1.94 Å) bonds per nm², for the two new faces together.", "In the slab's middle, the orbitals that have a U started from the crystal's own filling. Near its faces they went on from a thinner slab's, which had started from that too. The free atoms were slightly shaken. The outer ions' other fillings weren't searched, and one may lie lower.", "The slab is bare and stoichiometric. A learned potential (PET-OMat) chose its cut and starting positions, from which r²SCAN+U relaxed it, with its middle held.", "The remaining notes are on the crystal's structure and ground state.", "The gap in r²SCAN+U may be too narrow, but a U on Mo or W can also open a gap in a crystal that is really a metal.", "r²SCAN+U can choose the wrong magnetic order, or give one to a crystal that really has none.", "With a U, an order of the d orbitals can distort a crystal far more than it really does."], "caution": "Some of these results are doubtful; see the notes after them.", "values": {"surface_energy_J_per_m2": null, "ionisation_energy_eV": null, "electron_affinity_eV": null}, "structure": {"cell": {"a": 5.061, "b": 8.661, "c": 8.996, "beta": 91.12}, "sites": [["Cr", "4e", 0, 0.3322, 0.25], ["Nb", "4e", 0, 0.6622, 0.25], ["Mo", "4a", 0, 0, 0], ["O", "8f", 0.1603, 0.4975, 0.6308], ["O", "8f", 0.1623, 0.1644, 0.6323], ["O", "8f", 0.1636, 0.1686, 0.1294]], "relaxed_in": "r²SCAN+U (U = 1 eV on Cr and 2.7 eV on Mo)", "starting_structure": "a calculated one from the Alexandria database", "slab": {"atoms": 108, "thickness_A": 18.7, "surface_cell": {"a": 5.06, "b": 12.49, "gamma": 90.8}}}, "ground_state": {"method": "r²SCAN+U", "program": "dft", "energy_above_hull_meV_per_atom": 68, "magnetic_order": "ferromagnetic"}, "notes_on_the_results": {"notes": ["The slab, or the cell that it's set against, may not have kept the crystal's state of spins and orbitals. So its figures are unreliable, and none is given as a value.", "The remaining notes are on the crystal's structure and ground state.", "The crystal's relaxation began in space group P-31c with 18 atoms in the primitive cell, and didn't keep that symmetry.", "The gap depends on the magnetic order: on the k-points of the final runs in r²SCAN+U, an order with opposed spins at +2.7 meV per Cr or Mo atom has a gap about 0.4 eV wider than the given order's."], "on_the_method": {"known_error": "None applies, since it gives no value."}}, "run_times": {"this_property": ["The learned potential PET-OMat, first guess at the structure, which DFT may not use (36 atoms): 10 s on 4 vCPUs (Intel Xeon).", "The learned potential PET-OMat, screening and relaxations of candidate slabs, 5 runs: from 9 s (at most 96 atoms) to 8.3 min (at most 200 atoms, 10 faces) on 16 vCPUs, summing to 13 min.", "r²SCAN+U relaxation in a fixed cell, 7 runs (spin-polarised): from 2.0 min (36 atoms, 96 k-points, 6 steps) to 17 min (108 atoms, 9 k-points, cell with vacuum, 12 steps) on 16 vCPUs, summing to 55 min.", "r²SCAN+U single point, 7 runs (spin-polarised): from 51 s (36 atoms, 96 k-points) to 5.7 min (108 atoms, 18 k-points, cell with vacuum) on 16 vCPUs, summing to 19 min.", "r²SCAN+U single point with band energies, 2 runs (spin-polarised): 11 s (18 atoms, 108 k-points, bands at 1 k-point) and 11 min (108 atoms, 18 k-points, bands at 22 k-points, cell with vacuum) on 16 vCPUs (Intel Xeon).", "r²SCAN+U single point with band energies (18 atoms, 32 k-points, bands at 1 k-point, spin-polarised): 11 s on 4 vCPUs (Intel Xeon).", "HSE06 single point with band energies, 2 runs (18 atoms, 32 k-points, bands at 2 k-points, spin-polarised): 34 to 41 s each on 16 vCPUs.", "PBEsol+U single point, 2 runs (18 atoms, 18 k-points, spin-polarised): 8 s each on 4 vCPUs (AMD EPYC).", "PBEsol+U search for the lowest filling of the orbitals (18 atoms, 18 k-points, spin-polarised, light settings): 79 s on 4 vCPUs (AMD EPYC).", "Together these used 27 vCPU-hours.", "These runs were for 3 cuts of its faces together."]}}